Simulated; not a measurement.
{"formula": "Y2Fe2Al", "space_group": "Immm", "property": "Bader charges", "method": {"name": "r²SCAN, with Bader's analysis of the density", "program": "our DFT code", "known_error": "In our tests on over 100 crystals, our DFT code's and VASP's mean charges of an element differed by 0.01 e in the median, and by about 0.3 e at most, in perchlorates, where our DFT code's match a calculation with all the electrons."}, "notes": ["A Bader charge is not an oxidation state: in a salt it's usually smaller, and in an alloy it also counts how the atoms share the space.", "Our own script averages the atoms' charges, and gives any maximum of the density on a bond between two like atoms of a non-metal or metalloid to those atoms.", "Electrons between the atoms, as in an electride, count as an atom's unless the density has a maximum there.", "The remaining notes are on the crystal's structure and ground state.", "r²SCAN puts the magnetic metals Cr, Fe and Co too low in energy beside many of their compounds, so one that has been made can seem unstable, most of all where that element is among its competing phases.", "r²SCAN can give a metal moments that are too large, or that the real one lacks, and can choose the wrong order."], "values": {"mean_charges_e": {"Y": 1.45, "Fe": -1.4, "Al": -0.09}, "mean_basin_volumes_Å3": {"Y": 17.1, "Fe": 23.4, "Al": 19.4}}, "structure": {"cell": {"a": 4.292, "b": 5.339, "c": 8.747}, "sites": [["Y", "4i", 0, 0, 0.3038], ["Fe", "4g", 0, 0.2666, 0], ["Al", "2b", 0, 0.5, 0.5]], "relaxed_in": "r²SCAN", "starting_structure": "a calculated one from the Alexandria database"}, "ground_state": {"method": "r²SCAN", "program": "our DFT code", "energy_above_hull_meV_per_atom": 109, "magnetic_order": "antiferromagnetic"}, "run_times": {"this_property": ["Our DFT code, r²SCAN single point with Bader charges (10 atoms, 448 k-points, spin-polarised): 19 s on 16 vCPUs (AMD EPYC)."]}}